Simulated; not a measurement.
{"formula": "Cu5Au6Zn", "space_group": "Immm", "property": "electric field gradients and quadrupole couplings", "method": {"name": "r²SCAN", "program": "dft", "known_error": "These runs use's own PAW data, which differ from the ground state's."}, "notes": ["The gradients are for atoms at rest. Vzz is the tensor's principal value of largest size. A coupling is the size of eQVzz/h, for the isotope's tabulated quadrupole moment Q (Stone, IAEA, INDC(NDS)-0833, 2021). A site's number counts its element's sites in the structure's order.", "Spin–orbit coupling is left out, which can move the gradients at and beside Au. In our tests it moved some heavy elements' by next to nothing, and Bi's in Bi₂Se₃ by over half."], "caution": "Some of these results are doubtful; see the notes after them.", "structure": {"cell": {"a": 4.107, "b": 6.963, "c": 12.329}, "sites": [["Cu", "2a", 0, 0, 0], ["Cu", "4i", 0, 0, 0.3328], ["Cu", "4j", 0.5, 0, 0.1676], ["Au", "4h", 0, 0.2526, 0.5], ["Au", "8l", 0, 0.2488, 0.1671], ["Zn", "2d", 0.5, 0, 0.5]], "relaxed_in": "r²SCAN", "starting_structure": "a calculated one from the Alexandria database"}, "values": {"sites": {"Cu1": {"Vzz_1e21_V_per_m2": 0.34, "asymmetry": 0.62, "isotope": "63Cu", "quadrupole_coupling_size_MHz": 1.78, "highest_NQR_line_MHz": 0.947}, "Cu2": {"Vzz_1e21_V_per_m2": -0.98, "asymmetry": 0.19, "isotope": "63Cu", "quadrupole_coupling_size_MHz": 5.24, "highest_NQR_line_MHz": 2.63}, "Cu3": {"Vzz_1e21_V_per_m2": -0.53, "asymmetry": 0.13, "isotope": "63Cu", "quadrupole_coupling_size_MHz": 2.8, "highest_NQR_line_MHz": 1.4}, "Au1": {"Vzz_1e21_V_per_m2": 6.98, "asymmetry": 0.76, "Vzz_axis": "along b", "isotope": "197Au", "quadrupole_coupling_size_MHz": 92.3, "highest_NQR_line_MHz": 50.3}, "Au2": {"Vzz_1e21_V_per_m2": 6.24, "asymmetry": 0.34, "Vzz_axis": "at 37° to its shortest bond (to Cu)", "isotope": "197Au", "quadrupole_coupling_size_MHz": 82.5, "highest_NQR_line_MHz": 42.1}, "Zn": {"Vzz_1e21_V_per_m2": -0.63, "asymmetry": 0.33, "isotope": "67Zn", "quadrupole_coupling_size_MHz": 1.85, "highest_NQR_line_MHz": 0.543}}}, "ground_state": {"method": "r²SCAN", "program": "dft", "energy_above_hull_meV_per_atom": 0, "magnetic_order": "none"}, "notes_on_the_results": {"notes": ["At Au1, a coarser mesh of k-points changes the gradient by 10%.", "At Au2, a coarser mesh of k-points changes the gradient by 8%.", "By Löwdin's projections in the DFT code, Au1's d orbitals hold 9.77 electrons, and dxy + dx²−y² − (dxz + dyz)/2 − dz² is −0.01, with z along the axis of Vzz; Au2's d orbitals hold 9.76 electrons, and dxy + dx²−y² − (dxz + dyz)/2 − dz² is −0.01, with z along the axis of Vzz. These counts move charge from anions to cations, so they compare only between sites with like neighbours, and to about 0.03 electron. A positive imbalance makes Vzz more positive, but uneven p orbitals, which aren't counted, often outweigh it.", "The gradient at Au1 and Au2 is less sure than the known error says. Those of linear gold(I) were 11 to 38% too small, and those of square-planar gold(III) up to 1.9 mm/s off, most of all where the measured one is near zero.", "At Cu1, Cu2, Cu3 and Zn, a coarser mesh of k-points may change the gradient by up to a quarter, or by 0.04 × 10²¹ V/m² where it is small."]}, "run_times": {"this_property": ["r²SCAN single point with electric field gradients (12 atoms, 1,080 k-points): 68 s on 4 vCPUs (Intel Xeon).", "r²SCAN single point with electric field gradients on a coarser k-mesh as a check (12 atoms, 480 k-points): 59 s on 4 vCPUs (Intel Xeon).", "r²SCAN single point (12 atoms, 480 k-points): 71 s on 4 vCPUs (Intel Xeon).", "Together these used 13 vCPU-minutes."]}}